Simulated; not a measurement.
{"formula": "Ti2SbTe2", "space_group": "R-3m", "property": "magnetic moments under pressure", "method": {"name": "r²SCAN+rVV10, from cells of slightly less and more volume with the shape and atoms relaxed, at 0 K", "program": "dft", "known_error": "In our tests of r²SCAN on three strongly magnetic metals, the net moment's fall with pressure was within 12% of the measured one in two of them, but three times too small in YFe₂, and in 29 crystals whose d ln m/d ln V was 1 or more, another meta-GGA found no magnetic order in half, and typically differed by a factor of two in the rest."}, "notes": ["Its molecules, chains or layers are only weakly bound to one another, so the modulus, and any slope per GPa, is rough.", "The values leave out spin–orbit coupling."], "caution": "The crystal's structure or ground state is in some doubt; see the notes after the results.", "structure": {"cell": {"a": 3.843, "c": 29.618}, "sites": [["Ti", "6c", 0, 0, 0.3901], ["Sb", "3a", 0, 0, 0], ["Te", "6c", 0, 0, 0.2208]], "relaxed_in": "r²SCAN+rVV10", "starting_structure": "a calculated one from the Alexandria database"}, "values": {"log_moment_slope_with_log_volume": 1.51, "hydrostatic_bulk_modulus_GPa": 39.0}, "ground_state": {"method": "r²SCAN+rVV10", "program": "dft", "energy_above_hull_meV_per_atom": 75, "magnetic_order": "antiferromagnetic"}, "notes_on_the_results": {"notes": ["With 2% less and more volume (steps of 0.02 in ln V), and the shape and atoms relaxed, in the same magnetic order, the pressure changes by +0.87 and −0.69 GPa, which is a bulk modulus of 39.0 GPa. Each 1% of volume changes a by 0.21% and c by 0.58%.", "The integral of the spin density's size, which is 0.26 μB per atom, changes by −3.58% when squeezed and by +2.47% when stretched, so d ln m/d ln V is 1.51.", "The remaining notes are on the crystal's structure and ground state.", "Only some starts reach its moments, and DFT often gives such a metal moments that the real one lacks, so this one's may not be real."]}, "run_times": {"this_property": ["r²SCAN+rVV10 relaxation in a fixed cell, 7 runs (10 atoms, 338 k-points, spin-polarised): from 21 s (1 step) to 46 s (4 steps) on 16 vCPUs (Intel Xeon), summing to 3.5 min."]}}